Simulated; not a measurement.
{"formula": "Sr2Pd2In", "space_group": "C2/c", "property": "relaxed structure and formation energy", "method": {"name": "r²SCAN", "program": "dft", "known_error": "On alloys and other crystals with few anions or none in our tests, it missed measured formation enthalpies by 0.05 eV per atom and volumes by 1.5% on average."}, "notes": ["A learned potential took the relaxation's first steps, and DFT finished it. No distortion of lower symmetry was looked for, except any that an order of spins or orbitals brings, so the crystal may be unstable against one.", "The hull is built from a list of measured and predicted phases of these elements, in the same method. Most of those were relaxed by a learned potential and then loosely by DFT, which in a few left the potential's cell as it was.", "In our tests the cohesive energies of 22 transition metals missed by 0.4 eV per atom on average, and a compound carries its elements' errors in proportion.", "The states at the Fermi level are averaged over about 0.1 eV."], "structure": {"cell": {"a": 10.467, "b": 6.049, "c": 8.356, "beta": 103.71}, "sites": [["Sr", "8f", 0.1483, 0.1409, 0.1473], ["Pd", "8f", 0.1338, 0.3635, 0.503], ["In", "4e", 0, 0.6332, 0.25]], "relaxed_in": "r²SCAN", "before_relaxation": {"source": "a measured one from the Crystallography Open Database", "space_group": "C2/c", "cell": {"a": 10.487, "b": 6.035, "c": 8.306, "beta": 103.68}, "sites": [["Sr", "8f", 0.1486, 0.1396, 0.1479], ["Pd", "8f", 0.1331, 0.3643, 0.503], ["In", "4e", 0, 0.6345, 0.25]]}}, "values": {"formation_energy_eV_per_atom": -0.711, "energy_above_hull_meV_per_atom": 0, "cohesive_energy_eV_per_atom": 3.55, "band_gap_eV": 0.0, "states_at_fermi_level_per_eV_per_atom": 0.31, "unenhanced_sommerfeld_coefficient_mJ_per_K2_per_mol_of_atoms": 0.73, "density_g_per_cm3": 6.5, "volume_Å3_per_atom": 25.7, "magnetic_order": "none", "dimensions_of_bonding": 3, "is_polar": false, "nearest_neighbours_Å": {"Pd–In": 2.75, "Sr–Pd": 3.22}, "neighbours": {"Sr": "6 Pd at 3.22 to 3.31 Å, 4 In at 3.56 to 3.63 Å and 5 Sr at 3.85 to 3.89 Å", "Pd": "2 In at 2.75 and 2.77 Å, 2 Pd at 2.80 and 3.24 Å and 6 Sr at 3.22 to 3.31 Å", "In": "4 Pd (2 at 2.75 and 2 at 2.77 Å) and 8 Sr at 3.56 to 3.63 Å [distorted icosahedron]"}, "lowest_mixture_of_other_formulas": [{"formula": "SrPdIn", "space_group": "Pnma", "share_of_atoms": 0.6, "formation_energy_eV_per_atom": -0.72, "structure_is_from": "the Materials Project"}, {"formula": "SrPd", "space_group": "Cmcm", "share_of_atoms": 0.4, "formation_energy_eV_per_atom": -0.606, "structure_is_from": "the Materials Project"}], "energy_above_that_mixture_meV_per_atom": -36}, "measured": ["Measured at an unlisted temperature: a = 10.487 Å, b = 6.035 Å, c = 8.306 Å and β = 103.68° (Zeitschrift für Naturforschung B 62, 1563, 2007; COD 7222639). The relaxed volume is 0.6% larger. In the measured cell, the relaxed fractional coordinates put every atom within 0.01 Å of its measured place.", "Measured: volume 25.54 Å³/atom (diffraction)."], "notes_on_the_results": {"notes": ["The formation energy is relative to fcc Sr (ferromagnetic in r²SCAN, unlike the real metal; the moments lower it by about 8 meV per atom), fcc Pd (ferromagnetic in r²SCAN, unlike the real metal; the moments lower it by about 10 meV per atom) and tetragonal In.", "Learned potentials relaxed some other structures of this formula and put them higher, and DFT didn't calculate them, so one may still be lower. The nearest is in space group Fdd2, and is estimated to lie about 15 meV per atom higher.", "The relaxed crystal is itself among the listed phases, one from the Materials Project, and the Materials Project or the COD lists a sample in its space group.", "No lower state came from starting with parallel spins."]}, "run_times": {"relaxation_and_ground_state": ["r²SCAN single point, 2 runs (10 atoms): 11 s (147 k-points, light settings) and 24 s (48 k-points, spin-polarised) on 4 vCPUs (AMD EPYC).", "r²SCAN single point, 3 runs (10 atoms): from 10 s (320 k-points) to 26 s (147 k-points, spin-polarised, light settings) on 16 vCPUs, summing to 52 s.", "r²SCAN relaxation (10 atoms, 144 k-points, 5 steps): 34 s on 16 vCPUs (Intel Xeon).", "r²SCAN single point with band energies (10 atoms, 192 k-points, bands at 252 k-points): 16 s on 16 vCPUs (AMD EPYC).", "Together these used 30 vCPU-minutes."]}}